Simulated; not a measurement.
{"material": "amorphous Hf₆₀Al₂₀Zr₁₄Si₆ oxide", "nominal_atomic_percent": {"Al": 6.9, "Hf": 20.69, "O": 65.52, "Si": 2.07, "Zr": 4.83}, "how_its_cells_were_made": "The learned potential PET-MAD-S 1.6 cooled 6 melts of about 100 atoms (starting temperature 4200 to 4500 K) at 94 to 280 K/ps, with its pressure corrected to DFT's, to 45% of their starting temperature, and then to 300 K in a few ps. VASP, in r²SCAN+rVV10 without spin, then relaxed each glass's atoms and volume at 0 K. Springs kept the hot anions from pairing. So fast a quench leaves more disorder than a real glass has, and the composition may really crystallise or unmix.", "cell": "Number 3 of 6. One cell's values scatter about the glass's.", "atoms_in_the_cell": {"Al": 6, "Hf": 20, "O": 63, "Si": 2, "Zr": 5}, "structure": {"method": "A learned potential's quench, last relaxed in r²SCAN+rVV10 by our DFT code.", "cubic_cell_side_angstrom": 10.535, "positions_angstrom": {"Al": [[9.81, 0.83, 9.25], [3.55, 9.86, 6.96], [0.42, 2.43, 2.57], [6.94, 5.58, 0.08], [7.43, 5.57, 4.76], [9.11, 1.49, 4.59]], "Hf": [[9.2, 5.18, 2.3], [4.36, 5.05, 4.91], [6.78, 9.47, 8.5], [6.89, 7.82, 2.62], [5.82, 0.54, 4.6], [1.15, 6.5, 4.1], [5.47, 8.03, 5.67], [3.55, 9.7, 1.89], [2.88, 2.41, 5.99], [9.99, 3.8, 9.86], [5.59, 4.78, 7.86], [3.81, 2.57, 2.97], [9.32, 8.21, 0.33], [7.6, 1.67, 7.46], [4.05, 7.89, 9.3], [4.16, 6.3, 2.06], [8.81, 6.45, 7.97], [8.8, 8.48, 5.33], [0.96, 8.75, 8.1], [2.37, 1.14, 9.31]], "O": [[7.04, 5.93, 8.83], [10.3, 3.69, 1.48], [1.23, 5.77, 6.06], [3.33, 3.0, 9.42], [7.3, 7.93, 6.73], [8.33, 7.06, 3.9], [3.36, 1.04, 7.43], [3.11, 6.46, 3.76], [3.15, 7.62, 0.64], [4.97, 8.78, 7.58], [3.88, 4.11, 6.84], [9.65, 4.56, 7.98], [4.74, 2.62, 1.06], [7.49, 1.31, 4.06], [10.43, 2.62, 4.28], [1.33, 3.33, 6.94], [4.13, 5.93, 8.74], [8.61, 0.04, 8.09], [3.19, 4.98, 0.79], [5.91, 6.56, 4.15], [9.65, 10.36, 5.1], [8.05, 4.24, 0.37], [2.08, 2.26, 2.18], [2.16, 1.08, 4.74], [6.41, 0.74, 9.33], [0.11, 8.09, 4.54], [8.27, 8.23, 9.26], [5.54, 4.36, 10.15], [0.51, 6.52, 1.96], [1.97, 7.03, 8.58], [9.91, 7.98, 7.11], [5.93, 6.42, 1.24], [7.83, 4.48, 3.45], [1.94, 9.21, 6.32], [4.16, 6.64, 6.18], [7.58, 1.38, 1.31], [8.71, 5.69, 6.03], [2.89, 9.46, 8.67], [1.31, 4.72, 9.5], [9.86, 6.24, 9.93], [8.66, 2.25, 9.29], [0.56, 2.08, 9.85], [9.9, 0.92, 2.58], [3.07, 0.24, 0.33], [6.87, 9.11, 4.37], [0.64, 8.4, 10.19], [4.35, 9.66, 5.34], [2.77, 3.79, 4.45], [4.73, 2.25, 4.91], [6.4, 3.05, 8.25], [1.98, 9.29, 2.95], [6.45, 0.31, 6.6], [4.7, 4.49, 2.95], [6.23, 4.83, 5.93], [9.47, 10.4, 0.19], [8.23, 6.75, 1.28], [5.69, 8.65, 10.02], [10.39, 5.06, 3.99], [8.25, 9.31, 1.95], [4.58, 0.59, 2.88], [8.87, 2.46, 6.15], [4.9, 8.34, 2.5], [0.69, 0.16, 8.42]], "Si": [[4.05, 3.77, 0.09], [8.74, 0.32, 1.59]], "Zr": [[2.28, 5.16, 7.73], [1.14, 9.96, 4.6], [6.7, 2.41, 10.4], [10.21, 4.1, 5.87], [1.37, 6.44, 0.08]]}}, "density": {"method": "The volume that VASP's r²SCAN+rVV10 gave after the learned potential's quench.", "known_error": "It was 4% from the measured density (root mean square) in 45 oxide glasses and dense films.", "g_per_cm3": 7.46}, "thermal_conductivity": {"method": "Calculated by the harmonic theory of Allen and Feldman, in r²SCAN+rVV10 without spin, by our plane-wave PAW DFT code. That relaxed the cell's atoms again at its volume, to 0.003 eV/Å, and found its force constants by perturbation theory, at 500 eV and Γ. They were interpolated to 4×4×4 wavevectors, with the long-ranged forces of the Born charges. A mode's diffusivity sums its couplings to the others by the heat flux, and we gave that sum's delta function a Gaussian's standard deviation of 1.3 meV, which is four spacings of the lower half of the modes. The modes have Bose–Einstein statistics, and the structure is frozen at every temperature. Anharmonicity, the long free paths of sound waves, any electrons' heat and a film's interfaces are left out.", "known_error": "It usually reads low, and it failed its check on films. For about 55 bulk oxide glasses at room temperature, it gave a median 0.8 of the measured value, and 0.65 to 1.1 for eight in ten. About a quarter of those were measured as diffusivities, which we multiplied by our own heat capacities. For 19 oxide and nitride films the median was 0.8 too, but that range was 0.5 to 1.6, and it predicted the changes between one laboratory's films no better than assuming none. In–Zn and In–Ga–Zn oxides read 0.45 to 0.75, and no oxide of Hf or Zr could be checked. Other temperatures are nearly unchecked, and the cold values can be much lower still, as Si₃N₄'s was at 100 K.", "at_300_k_w_per_m_k": 0.798, "along_x_y_and_z_at_300_k_w_per_m_k": [0.834, 0.763, 0.796], "by_temperature_w_per_m_k": {"100 K": 0.38, "150 K": 0.532, "200 K": 0.649, "250 K": 0.735, "300 K": 0.798, "400 K": 0.877, "500 K": 0.921, "600 K": 0.948}}, "dielectric_response": {"method": "Perturbation theory in r²SCAN+rVV10 by our DFT code, on a shifted 2×2×2 mesh, with the ions' part from the harmonic modes at Γ. One soft mode can dominate that part in a cell.", "known_error": "These weren't themselves checked against measurements. In 356 oxide cells both constants were a median 2% above those of a method in VASP, whose static constant erred by about 25% against measured oxides. That one was 1.6 to 1.8 times too high for five of nine films with much La or Zr, and only 0.4 to 0.6 of the four highest measured constants, those of Nb₂O₅, SrTa₂O₆, LaLuO₃ and a bismuth borate.", "electronic_dielectric_constant": 4.02, "static_dielectric_constant": 15.7, "mean_born_charges_e": {"Al": 3.0, "Hf": 4.85, "O": -2.34, "Si": 3.56, "Zr": 5.05}}, "notes_on_the_results": {"remarks": ["1 of the 6 melts showed Bragg peaks at first, and ended amorphous only when cooled again, faster."]}, "run_times": ["r²SCAN+rVV10 relaxation, perturbation theory with a field and Allen–Feldman sums in our DFT code (96 atoms): 574 s on 16 vCPUs (AMD EPYC)."]}